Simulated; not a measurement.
{"formula": "CaFeB", "space_group": "P4/nmm", "property": "magnetic ground state among collinear orders", "method": {"name": "r²SCAN+rVV10", "program": "dft", "known_error": "On metals of V to Ni other than oxides and halides in our tests, it told rightly whether a magnet has a net moment or is an antiferromagnet in 82 of 96, made strong magnets' net moments 14% too large on average, and gave moments to 13 of 22 that have no magnetic order. Its competing phases and elements may have used any of our builds. Put on one zero, their energies agreed within 0.13 meV per atom in nine of ten, but about one magnetic run in fifty ended in another state."}, "notes": ["The moments are spins alone, and a site's is that within a sphere whose radius is about 0.4 of its atom's shortest bond.", "Moments that are too large can reverse the polarisation's sign, as they do in iron.", "r²SCAN puts the magnetic metals Cr, Fe and Co too low in energy beside many of their compounds, so one that has been made can seem unstable, most of all where that element is among its competing phases.", "In our tests, without rVV10, r²SCAN made most magnetic metals' net moments too large, a few by over half. A weak moment can be several times too large, and even a large one may not be real."], "caution": "Some of these results are doubtful; see the notes after them.", "values": {"magnetic_order": "ferromagnetic", "kind_of_order_is_decided_in_this_method": false, "net_moment_μB_per_formula_unit": 1.02, "magnetisation_T": 0.23, "site_moments_μB": {"Fe": 1.15, "B": -0.1}, "spin_polarisation_at_fermi_level_percent": -79, "list_of_orders": [{"order": "parallel spins", "energy_meV_per_magnetic_atom": 0}, {"order": "spins opposed in none of the Fe–Fe pairs at 2.56 Å, none at 3.62 Å and all at 8.09 Å", "energy_meV_per_magnetic_atom": 4.5}, {"order": "spins opposed in 1/4 of the Fe–Fe pairs at 2.56 Å, half at 3.62 Å and all at 8.09 Å", "energy_meV_per_magnetic_atom": 43}, {"order": "spins opposed in half of the Fe–Fe pairs at 2.56 Å, half at 3.62 Å and all at 8.09 Å", "energy_meV_per_magnetic_atom": 83}, {"order": "spins opposed in all of the Fe–Fe pairs at 2.56 Å, none at 3.62 Å and all at 8.09 Å (1.4 μB on Fe)", "energy_meV_per_magnetic_atom": 139}]}, "structure": {"origin_choice": 2, "cell": {"a": 3.609, "c": 8.094}, "sites": [["Ca", "2c", 0.25, 0.25, 0.2932], ["Fe", "2a", 0.75, 0.25, 0], ["B", "2c", 0.25, 0.25, 0.898]], "relaxed_in": "r²SCAN+rVV10", "starting_structure": "a calculated one, made by putting other elements into a structure from the Materials Project or the Crystallography Open Database and relaxing it with the learned potential PET-OMat"}, "ground_state": {"method": "r²SCAN+rVV10", "program": "dft", "energy_above_hull_meV_per_atom": 90}, "notes_on_the_results": {"notes": ["By their coarse meshes of k-points, the list's energies can be several meV off.", "The polarisation is averaged over about 0.1 eV, and is negative since it favours the minority spin.", "The magnetic order is undecided, since the lowest states are too close to rank with confidence. One of them has opposed spins and no net moment, and the values are for another.", "This is the lowest state found from 16 collinear starts. The list's distances and energies, per Fe, are from rougher runs with fewer k-points, on the structure relaxed from parallel spins. With the two compared states relaxed and with the full k-points, the best other state lies 3.7 meV per Fe higher. The list leaves out further states, from +83 up."]}}